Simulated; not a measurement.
{"formula": "PtTiF6", "space_group": "C2/m", "property": "spin–orbit splittings at the band edges", "method": {"name": "r²SCAN with spin–orbit coupling", "program": "dft", "known_error": "In our tests on 11 semiconductors with no atom heavier than tellurium, r²SCAN's split-off energies were typically 5% under the measured ones (in Carrier and Wei, arXiv:cond-mat/0403409), while its gaps are usually too narrow, and its spin splittings have had only one test against measurement (Sakano et al., arXiv:1205.3005)."}, "notes": ["The bands, and so the gap, were made self-consistent with spin–orbit coupling, with no atom moved.", "The crystal has an inversion, which with time reversal keeps every level twofold, so no band's spins are split.", "Coordinates of k are in the reciprocal axes of the conventional cell.", "The remaining notes are on the crystal's structure and ground state.", "In our tests on compounds of Rh, Ir, Pd, Pt or Au with oxygen or a halogen, the gap in r²SCAN+rVV10 was typically 30 to 50% narrower than HSE06's, which may itself be too wide.", "With spin–orbit coupling a gap in r²SCAN+rVV10 is usually too narrow, so it needn't be nearer the real one than the gap without."], "structure": {"cell": {"a": 8.783, "b": 5.49, "c": 4.705, "beta": 109.68}, "sites": [["Pt", "2a", 0, 0, 0], ["Ti", "2d", 0, 0.5, 0.5], ["F", "4i", 0.3175, 0, 0.5903], ["F", "8j", 0.0895, 0.2514, 0.7993]], "relaxed_in": "r²SCAN+rVV10", "starting_structure": "a calculated one from the Alexandria database"}, "values": {"r²SCAN_gap_without_the_coupling_eV": 1.76, "r²SCAN_gap_with_the_coupling_eV": 1.49, "valence_top_at": "zone-boundary point k = (0, 0, 0.5)", "conduction_bottom_at": "near k = (0, 0.5, 0.5)", "valence_spin_splitting_meV": 0, "valence_spin_splitting_coefficient_α_eV_Å": 0, "conduction_spin_splitting_meV": 0, "conduction_spin_splitting_coefficient_α_eV_Å": 0}, "ground_state": {"method": "r²SCAN+rVV10", "program": "dft", "energy_above_hull_meV_per_atom": 94, "magnetic_order": "none"}, "notes_on_the_results": {"notes": ["Without the coupling, the valence edge at the zone-boundary point k = (0, 0, 0.5) has three levels within 347 meV. With it, the second pair of levels there lies 250 meV lower than the first, and the third 1.25 eV lower. The closest fit to one threefold level has a split-off energy of 1.09 eV. That doesn't count as a value, since levels so far apart may be unrelated, and fit by chance.", "Without the coupling, the conduction edge isn't a threefold level that lies clear of the other bands, so it gets no split-off energy.", "The remaining notes are on the crystal's structure and ground state.", "The crystal's relaxation began in space group P-1 with 8 atoms in the primitive cell, and ended within 0.03 Å of the higher symmetry of space group C2/m."]}, "run_times": {"this_property": ["r²SCAN single point (8 atoms, 100 k-points): 7 s on 4 vCPUs (AMD EPYC).", "r²SCAN single point (8 atoms, 392 k-points): 8 s on 16 vCPUs (AMD EPYC).", "r²SCAN single point with band energies (8 atoms, 100 k-points, bands at 261 k-points): 7 s on 16 vCPUs (AMD EPYC).", "r²SCAN single point with band energies (8 atoms, 100 k-points, bands at 23 k-points): 9 s on 4 vCPUs (AMD EPYC).", "r²SCAN+SOC single point with band energies (8 atoms, 100 k-points, with a search for the band edges over many further k-points): 8 s on 16 vCPUs (AMD EPYC).", "Together these used 7.2 vCPU-minutes."]}}